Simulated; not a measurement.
{"formula": "CsNdP4O12", "space_group": "P2_1", "property": "infrared spectrum", "method": {"name": "r²SCAN, from the harmonic vibrations at Γ and the Born charges", "program": "our DFT code", "known_error": "In our tests of r²SCAN on 200 measured infrared and Raman lines of 41 crystals, half of the frequencies were within 1.6% and nine in ten within 7%, soft ones worst, but no intensity was compared with a measurement; none of those tests used our PAW files with 4f in the core."}, "notes": ["By symmetry, the optical modes are 53A + 52B, seen in both Raman and infrared spectra.", "Only a few kinds of bond are examined in naming a mode's motion, so it may also stretch others.", "The lines are at their harmonic, transverse frequencies. Stability away from Γ wasn't calculated. Intensities are areas, averaged over directions and for a mole of the formula as it's written. A relative one has the largest as 100. Brackets give the direction of the field that is absorbed. Only the main shares of the kinetic energy are given.", "The remaining notes are on the crystal's structure and ground state.", "A real form can lie above another if it is made at high pressure or temperature. DFT can also misrank two forms, as r²SCAN puts rutile above anatase, and hcp Co above bcc.", "Nd is calculated as trivalent, with its 4f electrons held in the core, so their moment and levels are left out. Its PAW file is pslibrary's, regenerated with an added f projector that was set by agreement with VASP.", "The gap in r²SCAN is usually too narrow, but the 4f levels that are left out, above all Pr's and Tb's, can really lie inside a wide gap, and make the real one narrower still."], "values": {"infrared_active_lines": 105, "strongest_line_cm-1": 936, "its_intensity_km_per_mol": 1596, "total_intensity_km_per_mol": 12737, "highest_polar_longitudinal_frequency_cm-1": 1350, "lines": [{"frequency_cm-1": 35, "symmetry": "A (∥ b)", "relative_intensity": 0, "raman_active": true, "kinetic_energy": "Cs 96%"}, {"frequency_cm-1": 42, "symmetry": "B (⊥ b)", "relative_intensity": 1, "raman_active": true, "kinetic_energy": "Cs 76%"}, {"frequency_cm-1": 44, "symmetry": "B (⊥ b)", "relative_intensity": 0, "raman_active": true, "kinetic_energy": "O 73%"}, {"frequency_cm-1": 51, "symmetry": "A (∥ b)", "relative_intensity": 0, "raman_active": true, "kinetic_energy": "Cs 82%"}, {"frequency_cm-1": 56, "symmetry": "B (⊥ b)", "relative_intensity": 0, "raman_active": true, "kinetic_energy": "Cs 86%"}, {"frequency_cm-1": 62, "symmetry": "A (∥ b)", "relative_intensity": 0, "raman_active": true, "kinetic_energy": "Cs 70%"}, {"frequency_cm-1": 66, "symmetry": "B (⊥ b)", "relative_intensity": 1, "raman_active": true, "kinetic_energy": "Cs 76%"}, {"frequency_cm-1": 76, "symmetry": "A (∥ b)", "relative_intensity": 0, "raman_active": true, "kinetic_energy": "O 40%, Nd 31%"}, {"frequency_cm-1": 78, "symmetry": "A (∥ b)", "relative_intensity": 0, "raman_active": true, "kinetic_energy": "O 71%, Nd 15%"}, {"frequency_cm-1": 83, "symmetry": "B (⊥ b)", "relative_intensity": 0, "raman_active": true, "kinetic_energy": "O 91%"}, {"frequency_cm-1": 83, "symmetry": "A (∥ b)", "relative_intensity": 0, "raman_active": true, "kinetic_energy": "O 65%, P 21%"}, {"frequency_cm-1": 88, "symmetry": "A (∥ b)", "relative_intensity": 0, "raman_active": true, "kinetic_energy": "O 87%"}, {"frequency_cm-1": 99, "symmetry": "B (⊥ b)", "relative_intensity": 0, "raman_active": true, "kinetic_energy": "O 73%, P 20%"}, {"frequency_cm-1": 109, "symmetry": "B (⊥ b)", "relative_intensity": 0, "raman_active": true, "kinetic_energy": "O 69%, P 23%"}, {"frequency_cm-1": 121, "symmetry": "A (∥ b)", "relative_intensity": 0, "raman_active": true, "kinetic_energy": "O 59%, P 30%"}, {"frequency_cm-1": 124, "symmetry": "A (∥ b)", "relative_intensity": 0, "raman_active": true, "kinetic_energy": "O 50%, P 24%, Nd 24%"}, {"frequency_cm-1": 132, "symmetry": "B (⊥ b)", "relative_intensity": 3, "raman_active": true, "kinetic_energy": "O 59%, P 22%, Nd 18%"}, {"frequency_cm-1": 135, "symmetry": "B (⊥ b)", "relative_intensity": 0, "raman_active": true, "kinetic_energy": "Nd 61%, O 32%"}, {"frequency_cm-1": 144, "symmetry": "A (∥ b)", "relative_intensity": 0, "raman_active": true, "kinetic_energy": "O 70%, P 20%"}, {"frequency_cm-1": 150, "symmetry": "A (∥ b)", "relative_intensity": 1, "raman_active": true, "kinetic_energy": "O 48%, Nd 35%, P 17%"}, {"frequency_cm-1": 151, "symmetry": "B (⊥ b)", "relative_intensity": 1, "raman_active": true, "kinetic_energy": "O 66%, P 21%"}, {"frequency_cm-1": 158, "symmetry": "B (⊥ b)", "relative_intensity": 3, "raman_active": true, "kinetic_energy": "O 66%, P 23%"}, {"frequency_cm-1": 159, "symmetry": "A (∥ b)", "relative_intensity": 5, "raman_active": true, "kinetic_energy": "O 57%, Nd 33%"}, {"frequency_cm-1": 162, "symmetry": "B (⊥ b)", "relative_intensity": 5, "raman_active": true, "kinetic_energy": "O 51%, Nd 31%, P 18%"}, {"frequency_cm-1": 167, "symmetry": "A (∥ b)", "relative_intensity": 1, "raman_active": true, "kinetic_energy": "O 55%, Nd 32%"}, {"frequency_cm-1": 170, "symmetry": "A (∥ b)", "relative_intensity": 3, "raman_active": true, "kinetic_energy": "O 56%, Nd 26%, P 18%"}, {"frequency_cm-1": 174, "symmetry": "B (⊥ b)", "relative_intensity": 3, "raman_active": true, "kinetic_energy": "O 62%, Nd 20%, P 18%"}, {"frequency_cm-1": 182, "symmetry": "A (∥ b)", "relative_intensity": 3, "raman_active": true, "kinetic_energy": "O 66%, Nd 18%, P 16%"}, {"frequency_cm-1": 187, "symmetry": "B (⊥ b)", "relative_intensity": 8, "raman_active": true, "kinetic_energy": "O 51%, Nd 36%"}, {"frequency_cm-1": 203, "symmetry": "B (⊥ b)", "relative_intensity": 4, "raman_active": true, "kinetic_energy": "O 86%"}, {"frequency_cm-1": 209, "symmetry": "A (∥ b)", "relative_intensity": 2, "raman_active": true, "kinetic_energy": "O 86%"}, {"frequency_cm-1": 214, "symmetry": "A (∥ b)", "relative_intensity": 0, "raman_active": true, "kinetic_energy": "O 89%"}, {"frequency_cm-1": 216, "symmetry": "B (⊥ b)", "relative_intensity": 0, "raman_active": true, "kinetic_energy": "O 84%"}, {"frequency_cm-1": 225, "symmetry": "B (⊥ b)", "relative_intensity": 3, "raman_active": true, "kinetic_energy": "O 88%"}, {"frequency_cm-1": 228, "symmetry": "A (∥ b)", "relative_intensity": 0, "raman_active": true, "kinetic_energy": "O 90%"}, {"frequency_cm-1": 240, "symmetry": "A (∥ b)", "relative_intensity": 4, "raman_active": true, "kinetic_energy": "O 83%"}, {"frequency_cm-1": 266, "symmetry": "B (⊥ b)", "relative_intensity": 0, "raman_active": true, "kinetic_energy": "O 89%"}, {"frequency_cm-1": 277, "symmetry": "B (⊥ b)", "relative_intensity": 0, "raman_active": true, "kinetic_energy": "O 94%"}, {"frequency_cm-1": 279, "symmetry": "A (∥ b)", "relative_intensity": 0, "raman_active": true, "kinetic_energy": "O 89%"}, {"frequency_cm-1": 293, "symmetry": "B (⊥ b)", "relative_intensity": 0, "raman_active": true, "kinetic_energy": "O 88%"}, {"frequency_cm-1": 296, "symmetry": "A (∥ b)", "relative_intensity": 0, "raman_active": true, "kinetic_energy": "O 94%"}, {"frequency_cm-1": 310, "symmetry": "A (∥ b)", "relative_intensity": 0, "raman_active": true, "kinetic_energy": "O 94%"}, {"frequency_cm-1": 312, "symmetry": "B (⊥ b)", "relative_intensity": 0, "raman_active": true, "kinetic_energy": "O 91%"}, {"frequency_cm-1": 320, "symmetry": "B (⊥ b)", "relative_intensity": 0, "raman_active": true, "kinetic_energy": "O 88%"}, {"frequency_cm-1": 328, "symmetry": "A (∥ b)", "relative_intensity": 0, "raman_active": true, "kinetic_energy": "O 88%"}, {"frequency_cm-1": 336, "symmetry": "A (∥ b)", "relative_intensity": 0, "raman_active": true, "kinetic_energy": "O 92%"}, {"frequency_cm-1": 354, "symmetry": "B (⊥ b)", "relative_intensity": 1, "raman_active": true, "kinetic_energy": "O 88%"}, {"frequency_cm-1": 367, "symmetry": "A (∥ b)", "relative_intensity": 0, "raman_active": true, "kinetic_energy": "O 80%, P 20%"}, {"frequency_cm-1": 375, "symmetry": "B (⊥ b)", "relative_intensity": 1, "raman_active": true, "kinetic_energy": "O 76%, P 24%"}, {"frequency_cm-1": 382, "symmetry": "A (∥ b)", "relative_intensity": 1, "raman_active": true, "kinetic_energy": "O 77%, P 23%"}, {"frequency_cm-1": 384, "symmetry": "B (⊥ b)", "relative_intensity": 2, "raman_active": true, "kinetic_energy": "O 77%, P 23%"}, {"frequency_cm-1": 388, "symmetry": "A (∥ b)", "relative_intensity": 0, "raman_active": true, "kinetic_energy": "O 84%, P 15%"}, {"frequency_cm-1": 407, "symmetry": "B (⊥ b)", "relative_intensity": 0, "raman_active": true, "kinetic_energy": "O 89%"}, {"frequency_cm-1": 423, "symmetry": "B (⊥ b)", "relative_intensity": 3, "raman_active": true, "kinetic_energy": "O 78%, P 21%"}, {"frequency_cm-1": 443, "symmetry": "A (∥ b)", "relative_intensity": 0, "raman_active": true, "kinetic_energy": "O 83%, P 17%"}, {"frequency_cm-1": 456, "symmetry": "B (⊥ b)", "relative_intensity": 1, "raman_active": true, "kinetic_energy": "O 73%, P 27%"}, {"frequency_cm-1": 458, "symmetry": "A (∥ b)", "relative_intensity": 0, "raman_active": true, "kinetic_energy": "O 86%"}, {"frequency_cm-1": 461, "symmetry": "A (∥ b)", "relative_intensity": 26, "raman_active": true, "kinetic_energy": "O 63%, P 37%"}, {"frequency_cm-1": 478, "symmetry": "B (⊥ b)", "relative_intensity": 10, "raman_active": true, "kinetic_energy": "O 75%, P 24%"}, {"frequency_cm-1": 481, "symmetry": "B (⊥ b)", "relative_intensity": 6, "raman_active": true, "kinetic_energy": "O 84%, P 16%"}, {"frequency_cm-1": 484, "symmetry": "A (∥ b)", "relative_intensity": 2, "raman_active": true, "kinetic_energy": "O 71%, P 29%"}, {"frequency_cm-1": 489, "symmetry": "A (∥ b)", "relative_intensity": 0, "raman_active": true, "kinetic_energy": "O 71%, P 29%"}, {"frequency_cm-1": 495, "symmetry": "B (⊥ b)", "relative_intensity": 38, "raman_active": true, "kinetic_energy": "O 62%, P 38%"}, {"frequency_cm-1": 517, "symmetry": "A (∥ b)", "relative_intensity": 0, "raman_active": true, "kinetic_energy": "O 70%, P 30%"}, {"frequency_cm-1": 522, "symmetry": "B (⊥ b)", "relative_intensity": 0, "raman_active": true, "kinetic_energy": "O 67%, P 33%"}, {"frequency_cm-1": 527, "symmetry": "A (∥ b)", "relative_intensity": 3, "raman_active": true, "kinetic_energy": "O 65%, P 34%"}, {"frequency_cm-1": 542, "symmetry": "B (⊥ b)", "relative_intensity": 20, "raman_active": true, "kinetic_energy": "O 72%, P 28%"}, {"frequency_cm-1": 546, "symmetry": "B (⊥ b)", "relative_intensity": 8, "raman_active": true, "kinetic_energy": "O 69%, P 31%"}, {"frequency_cm-1": 555, "symmetry": "A (∥ b)", "relative_intensity": 1, "raman_active": true, "kinetic_energy": "O 73%, P 26%"}, {"frequency_cm-1": 569, "symmetry": "A (∥ b)", "relative_intensity": 0, "raman_active": true, "kinetic_energy": "O 75%, P 24%"}, {"frequency_cm-1": 576, "symmetry": "B (⊥ b)", "relative_intensity": 3, "raman_active": true, "kinetic_energy": "O 81%, P 19%"}, {"frequency_cm-1": 594, "symmetry": "B (⊥ b)", "relative_intensity": 0, "raman_active": true, "kinetic_energy": "O 68%, P 32%"}, {"frequency_cm-1": 604, "symmetry": "A (∥ b)", "relative_intensity": 0, "raman_active": true, "kinetic_energy": "O 72%, P 28%"}, {"frequency_cm-1": 673, "symmetry": "A (∥ b)", "relative_intensity": 4, "raman_active": true, "kinetic_energy": "O 52%, P 48%"}, {"frequency_cm-1": 689, "symmetry": "B (⊥ b)", "relative_intensity": 4, "raman_active": true, "kinetic_energy": "O 51%, P 49%"}, {"frequency_cm-1": 702, "symmetry": "B (⊥ b)", "relative_intensity": 8, "raman_active": true, "kinetic_energy": "O 62%, P 38%"}, {"frequency_cm-1": 712, "symmetry": "A (∥ b)", "relative_intensity": 1, "raman_active": true, "kinetic_energy": "O 51%, P 49%"}, {"frequency_cm-1": 735, "symmetry": "A (∥ b)", "relative_intensity": 0, "raman_active": true, "kinetic_energy": "P 51%, O 49%"}, {"frequency_cm-1": 748, "symmetry": "B (⊥ b)", "relative_intensity": 0, "raman_active": true, "kinetic_energy": "P 64%, O 36%", "motion": "stretches P–O"}, {"frequency_cm-1": 776, "symmetry": "B (⊥ b)", "relative_intensity": 2, "raman_active": true, "kinetic_energy": "P 63%, O 37%", "motion": "stretches P–O"}, {"frequency_cm-1": 781, "symmetry": "A (∥ b)", "relative_intensity": 6, "raman_active": true, "kinetic_energy": "P 70%, O 30%", "motion": "stretches P–O"}, {"frequency_cm-1": 876, "symmetry": "A (∥ b)", "relative_intensity": 37, "raman_active": true, "kinetic_energy": "O 86%", "motion": "stretches P–O"}, {"frequency_cm-1": 908, "symmetry": "B (⊥ b)", "relative_intensity": 41, "raman_active": true, "kinetic_energy": "O 83%, P 17%", "motion": "stretches P–O"}, {"frequency_cm-1": 936, "symmetry": "B (⊥ b)", "relative_intensity": 100, "raman_active": true, "kinetic_energy": "O 83%, P 17%", "motion": "stretches P–O"}, {"frequency_cm-1": 993, "symmetry": "A (∥ b)", "relative_intensity": 0, "raman_active": true, "kinetic_energy": "O 80%, P 20%", "motion": "stretches P–O"}, {"frequency_cm-1": 996, "symmetry": "A (∥ b)", "relative_intensity": 14, "raman_active": true, "kinetic_energy": "O 80%, P 20%", "motion": "stretches P–O"}, {"frequency_cm-1": 1026, "symmetry": "B (⊥ b)", "relative_intensity": 9, "raman_active": true, "kinetic_energy": "O 84%, P 16%", "motion": "stretches P–O"}, {"frequency_cm-1": 1063, "symmetry": "B (⊥ b)", "relative_intensity": 65, "raman_active": true, "kinetic_energy": "O 77%, P 23%", "motion": "stretches P–O"}, {"frequency_cm-1": 1063, "symmetry": "A (∥ b)", "relative_intensity": 21, "raman_active": true, "kinetic_energy": "O 84%, P 16%", "motion": "stretches P–O"}, {"frequency_cm-1": 1078, "symmetry": "A (∥ b)", "relative_intensity": 17, "raman_active": true, "kinetic_energy": "O 82%, P 18%", "motion": "stretches P–O"}, {"frequency_cm-1": 1090, "symmetry": "B (⊥ b)", "relative_intensity": 4, "raman_active": true, "kinetic_energy": "O 79%, P 21%", "motion": "stretches P–O"}, {"frequency_cm-1": 1103, "symmetry": "B (⊥ b)", "relative_intensity": 12, "raman_active": true, "kinetic_energy": "O 87%", "motion": "stretches P–O"}, {"frequency_cm-1": 1121, "symmetry": "A (∥ b)", "relative_intensity": 0, "raman_active": true, "kinetic_energy": "O 79%, P 21%", "motion": "stretches P–O"}, {"frequency_cm-1": 1133, "symmetry": "A (∥ b)", "relative_intensity": 5, "raman_active": true, "kinetic_energy": "O 79%, P 21%", "motion": "stretches P–O"}, {"frequency_cm-1": 1159, "symmetry": "B (⊥ b)", "relative_intensity": 0, "raman_active": true, "kinetic_energy": "O 74%, P 26%", "motion": "stretches P–O"}, {"frequency_cm-1": 1164, "symmetry": "B (⊥ b)", "relative_intensity": 6, "raman_active": true, "kinetic_energy": "O 73%, P 27%", "motion": "stretches P–O"}, {"frequency_cm-1": 1183, "symmetry": "A (∥ b)", "relative_intensity": 10, "raman_active": true, "kinetic_energy": "O 72%, P 28%", "motion": "stretches P–O"}, {"frequency_cm-1": 1243, "symmetry": "A (∥ b)", "relative_intensity": 7, "raman_active": true, "kinetic_energy": "O 54%, P 46%", "motion": "stretches P–O"}, {"frequency_cm-1": 1243, "symmetry": "B (⊥ b)", "relative_intensity": 34, "raman_active": true, "kinetic_energy": "O 54%, P 46%", "motion": "stretches P–O"}, {"frequency_cm-1": 1251, "symmetry": "A (∥ b)", "relative_intensity": 0, "raman_active": true, "kinetic_energy": "O 55%, P 45%", "motion": "stretches P–O"}, {"frequency_cm-1": 1257, "symmetry": "A (∥ b)", "relative_intensity": 32, "raman_active": true, "kinetic_energy": "O 55%, P 45%", "motion": "stretches P–O"}, {"frequency_cm-1": 1263, "symmetry": "B (⊥ b)", "relative_intensity": 52, "raman_active": true, "kinetic_energy": "O 55%, P 45%", "motion": "stretches P–O"}, {"frequency_cm-1": 1278, "symmetry": "B (⊥ b)", "relative_intensity": 62, "raman_active": true, "kinetic_energy": "O 56%, P 44%", "motion": "stretches P–O"}, {"frequency_cm-1": 1284, "symmetry": "A (∥ b)", "relative_intensity": 51, "raman_active": true, "kinetic_energy": "O 56%, P 44%", "motion": "stretches P–O"}, {"frequency_cm-1": 1345, "symmetry": "B (⊥ b)", "relative_intensity": 4, "raman_active": true, "kinetic_energy": "O 56%, P 44%", "motion": "stretches P–O"}]}, "structure": {"cell": {"a": 7.165, "b": 9.234, "c": 8.832, "beta": 99.6}, "sites": [["Cs", "2a", 0.1704, 0.0002, 0.1759], ["Nd", "2a", 0.2989, 0.1646, 0.6973], ["P", "2a", 0.1453, 0.5369, 0.5427], ["P", "2a", 0.1927, 0.5919, 0.2267], ["P", "2a", 0.4164, 0.3915, 0.0699], ["P", "2a", 0.4405, 0.773, 0.6256], ["O", "2a", 0.0091, 0.1369, 0.8164], ["O", "2a", 0.0405, 0.1116, 0.4918], ["O", "2a", 0.1579, 0.4004, 0.632], ["O", "2a", 0.225, 0.4653, 0.1099], ["O", "2a", 0.2247, 0.5054, 0.3867], ["O", "2a", 0.2919, 0.6467, 0.6386], ["O", "2a", 0.3455, 0.702, 0.2335], ["O", "2a", 0.3466, 0.9157, 0.5937], ["O", "2a", 0.36, 0.3194, 0.9204], ["O", "2a", 0.4244, 0.9972, 0.9087], ["O", "2a", 0.4216, 0.2198, 0.4696], ["O", "2a", 0.4532, 0.2671, 0.198]], "relaxed_in": "r²SCAN", "starting_structure": "a calculated one from the Materials Project"}, "ground_state": {"method": "r²SCAN", "program": "our DFT code", "energy_above_hull_meV_per_atom": 7, "magnetic_order_without_4f_moments": "none"}, "notes_on_the_results": {"notes": ["The Born charges, as means over directions and each element's atoms, are 1.33 for Cs, 4.21 for Nd, 3.54 for P and −1.64 for O. A line's dipole needn't follow from the mean Born charges, since their principal values run from −3.64 to −0.82 for O.", "The remaining notes are on the crystal's structure and ground state.", "The crystal lies 7 meV per atom above another structure of this formula, a measured one (COD 1541197) in space group P2_1/c."]}, "run_times": {"this_property": ["Our DFT code, r²SCAN DFPT Γ-point phonons, permittivity and Born charges with their ground state (36 atoms, 20 k-points): 41 min on 16 vCPUs (Intel Xeon)."]}}